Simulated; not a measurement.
{"formula": "Ta6CN", "space_group": "P-31c", "property": "plasma frequency and Fermi velocity", "method": {"name": "r²SCAN", "program": "The DFT code and BoltzTraP2 26.3.1", "known_error": "In our tests on 28 metals, its plasma frequencies missed the measured ones by 13% in the median and were mostly too high, most of all in the magnets Fe and FeSn, at 1.7 and 2.6 times the measured."}, "notes": ["BoltzTraP2 interpolated the bands from 767 irreducible k-points. The sums over the Fermi surface are at 300 K, without spin–orbit coupling. The plasma frequency is Drude's, unscreened. All electrons are taken to have one mean free path λ, which isn't calculated. Correlations that make electrons heavier are left out."], "values": {"plasma_frequency_eV": 2.55, "rms_fermi_velocity_1e5_m_per_s": 2.19, "resistivity_times_mean_free_path_1e-16_ohm_m2": 17.6, "lowest_plasma_frequency_eV": 2.47, "highest_plasma_frequency_eV": 2.72, "resistivity_times_mean_free_path_along_best_axis_1e-16_ohm_m2": 16.7, "resistivity_times_mean_free_path_along_worst_axis_1e-16_ohm_m2": 18.2}, "structure": {"cell": {"a": 5.262, "c": 9.952}, "sites": [["Ta", "12i", -0.0002, 0.3333, 0.6242], ["C", "2c", "1/3", "2/3", 0.25], ["N", "2b", 0, 0, 0]], "relaxed_in": "r²SCAN", "starting_structure": "a calculated one from the Alexandria database"}, "ground_state": {"method": "r²SCAN", "program": "dft", "energy_above_hull_meV_per_atom": 108, "magnetic_order": "none"}, "notes_on_the_results": {"notes": ["The plasma frequency is 2.47 eV in the ab plane and 2.72 along c, with a root mean square of 2.55. On their own k-mesh, these sums have 0.78 states per eV and atom at the Fermi level.", "The resistivity times λ is 18.2 × 10⁻¹⁶ Ω m² in the ab plane and 16.7 along c, with a harmonic mean of 17.6."]}, "run_times": {"this_property": ["r²SCAN single point with band energies, 7 runs (16 atoms, 256 k-points): from 12 s (bands at 126 k-points) to 42 s (bands at 767 k-points) on 16 vCPUs (AMD EPYC), summing to 2.9 min.", "BoltzTraP2, band interpolation and Boltzmann transport, 4 runs (16 atoms): from 4 s (9 bands, 50 irreducible k-points) to 9 s (10 bands, 767 irreducible k-points) on 4 vCPUs (AMD EPYC), summing to 22 s.", "Together these used 48 vCPU-minutes."]}}